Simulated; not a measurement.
{"formula": "BaMn2Ge2", "space_group": "I4/mmm", "property": "pair of antisites", "of": {"defect": "Ge and Mn on each other's sites", "charge": 0}, "method": {"name": "r²SCAN supercell, relaxed in a fixed cell", "program": "dft", "known_error": "It wasn't checked against measurement; in our tests larger cells changed it by up to 0.52 eV, and may change it by more where the two atoms aren't neighbours or leave their sites."}, "notes": ["Two nearby atoms of unlike elements, from among Ba, Ge and Mn, were exchanged in an antiferromagnetic supercell of 50 atoms that repeats every 10.0 Å, and all atoms were relaxed in the fixed cell.", "The remaining notes are on the crystal's structure and ground state.", "r²SCAN can give a metal moments that are too large, or that the real one lacks, and can choose the wrong order.", "r²SCAN's large moments on Mn made several metals' volumes over 5% too large in our tests."], "structure": {"cell": {"a": 4.472, "c": 10.969}, "sites": [["Ba", "2a", 0, 0, 0], ["Mn", "4d", 0, 0.5, 0.25], ["Ge", "4e", 0, 0, 0.3729]], "relaxed_in": "r²SCAN", "starting_structure": "a calculated one from the Materials Project"}, "values": {"energy_to_exchange_two_nearby_atoms_eV": 2.49}, "ground_state": {"method": "r²SCAN", "program": "dft", "energy_above_hull_meV_per_atom": 0, "magnetic_order": "antiferromagnetic"}, "notes_on_the_results": {"notes": ["The cheapest pair that stays exchanged is Ge–Mn (2.61 Å), whose exchange takes 2.49 eV.", "The mean distance to the atoms that were nearest to each site goes from 2.65 to 2.67 Å with Mn on Ge's site (2 Ge and 3 Mn, which end at 2.56 to 2.80 Å) and from 2.61 to 2.61 Å with Ge on Mn's site (1 Mn and 3 Ge).", "The exchanged atoms' moments: Mn +3.9 μB, against +3.9 on its own site. Each is counted in a sphere whose size follows the atom's shortest bond, so part of a change can come from that.", "A learned potential (PET-OMat) gave DFT its first guesses, and found no other low minimum by pushing the atoms around this pair, leaving aside any in which it goes back. Also relaxed: Ba–Mn (5.70 Å), 2.29 eV higher. Ba–Mn (3.54 Å) doesn't count, since on relaxing one of the two atoms goes back to its own site. A further pair was relaxed only with that potential, which puts Ba–Ge (3.46 Å) higher, though it can misrank them."]}, "run_times": {"this_property": ["The learned potential PET-OMat, relaxations of a supercell with an antisite pair, 2 runs (50 atoms): 31 s (3 defect positions) and 55 s (1 defect position) on 16 vCPUs (AMD EPYC).", "r²SCAN relaxation in a fixed cell, 4 runs (50 atoms, 18 k-points, spin-polarised): from 7 s (4 steps) to 18 s (19 steps) on one H100 GPU, summing to 44 s.", "r²SCAN relaxation in a fixed cell, 2 runs (50 atoms, 18 k-points, spin-polarised): 74 s (4 steps) and 3.0 min (10 steps) on 16 vCPUs.", "r²SCAN single point, 5 runs (spin-polarised): from 44 s (5 atoms, 180 k-points) to 5.1 min (50 atoms, 18 k-points) on 4 vCPUs, summing to 17 min.", "r²SCAN single point (50 atoms, 144 k-points, spin-polarised): 24 s on one H100 GPU.", "r²SCAN single point, 2 runs (50 atoms, spin-polarised): 85 s (18 k-points) and 8.5 min (144 k-points) on 16 vCPUs (Intel Xeon 6975P-C).", "Together these used 5.3 vCPU-hours and 68 s of an H100.", "Its runs, timed or not, include those on the perfect crystal."]}}